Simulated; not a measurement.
{"formula": "Y2NiIrB2N2", "space_group": "P-4m2", "property": "optical response and colour of a metal", "method": {"name": "r²SCAN", "program": "dft", "known_error": "In our tests on 21 metals, its reflectance near 633 nm missed the measured one by 4 percentage points in the median, but by 19 to 28 in copper, TiN and AuAl₂, and in an earlier test by 38 in VN."}, "notes": ["The spectrum is that of independent particles, without local fields or spin–orbit coupling. The free electrons' damping isn't calculated, but taken as 0.1 eV. The transitions between bands are smeared by 0.1 eV, and their lifetimes, which would smooth peaks and dips, are left out.", "A reflectance is a flat surface's at normal incidence, and the colour is that of its mirror reflection in daylight. They and ε are means over polarisations. The film is free-standing and has that mean ε, and the sunlight is AM1.5G. The sphere is far smaller than the wavelength, and a value for a range is a mean over photon energy.", "The lowest plasmon is taken as the first energy at which ε₁ rises through zero with an ε₂ under 2, or under 5 if that zero is sharp. The strongest peak of energy loss can lie far higher. Over 8 eV ε₁ often grazes zero, so the plasmon can be many eV wide, and another zero could have counted. Its energy hasn't been tested against measurement."], "structure": {"cell": {"a": 3.569, "c": 7.556}, "sites": [["Y", "2g", 0, 0.5, 0.3372], ["Ni", "1a", 0, 0, 0], ["Ir", "1b", 0.5, 0.5, 0], ["B", "2g", 0, 0.5, 0.8409], ["N", "2g", 0, 0.5, 0.6444]], "relaxed_in": "r²SCAN", "starting_structure": "a calculated one from the Open Quantum Materials Database"}, "values": {"unscreened_plasma_energy_of_free_electrons_eV": 4.39, "least_unscreened_plasma_energy_over_polarisations_eV": 4.14, "polarisation_of_plasmon_and_onset": "along c", "lowest_plasmon_eV": 10.7, "interband_onset_eV": null, "reflectance_percent": {"450 nm": 33, "550 nm": 36, "633 nm": 42, "650 nm": 42}, "permittivity_at_633_nm": {"ε1": -0.36, "ε2": 9.1}, "interband_ε2": {"0.5 eV": 10, "0.75 eV": 5.0, "1 eV": 25, "1.25 eV": 16, "1.5 eV": 11, "2 eV": 8.3, "3 eV": 9.4, "5 eV": 5.5}, "plasmonic_quality_−ε1/ε2_at_633_nm": 0.04, "colour_CIELAB": {"L*": 67, "a*": 6, "b*": 5, "C*": 8}, "sunlight_absorbed_by_an_opaque_piece_percent": 52, "daylight_through_a_10_nm_film_percent": 51, "width_of_hyperbolic_range_eV": 0.0, "absorption_of_a_small_sphere_in_water_um2_per_um3": {"400 to 700 nm": 19, "700 to 1350 nm": 10}, "mean_interband_ε2_from_800_to_2500_nm": 14}, "ground_state": {"method": "r²SCAN", "program": "dft", "energy_above_hull_meV_per_atom": 0, "magnetic_order": "none"}, "notes_on_the_results": {"notes": ["The free electrons' plasma energy is 4.39 eV (4.1 across c and 4.8 along c). The plasmon is given for light polarised along c, where the crystal conducts best. That polarisation's ε₁ first rises through zero at 1.64 eV, but with an ε₂ of 4.4 that is too damped to count as a plasmon. With such a loss a zero counts only if its width is under a fifth of its energy, and this one's width is 0.39 eV. The lowest zero that is sharp, or has little loss, is the plasmon at 10.70 eV.", "Up to 8 eV, the mean ε₂ of the transitions between bands has local peaks of 28 at 1.1 eV, 9.4 at 3.1 eV and 6.9 at 6.4 eV. For light polarised along c, the ε₂ of the transitions between bands is already over 1 at 0.3 eV, the lowest energy that is looked at, so no onset is given. A clear window, in which it stays under 1 just above the plasmon, is looked for only where the plasmon lies under 5 eV.", "At 633 nm, by axis, ε is −3.3 + 12i across c and 5.5 + 4.3i along c. Depending on the polarisation, it reflects 51% across c and 23% along c, a contrast of 28 points.", "Between 0.5 and 5 eV, a small sphere of it in water absorbs with its most prominent peak at 2.25 eV, where its cross-section for each volume is 23 μm² per μm³ and ε is −0.76 + 6.6i for the polarisation that absorbs most. By 5 eV that cross-section has risen further, to 40. The sphere's plasmon needs ε₁ near −3.5 and a small ε₂.", "From 4.17 eV to 4.84 eV, ε₁ is negative for one polarisation and positive for another, and that is the widest of several such stretches. But to count as hyperbolic it has to be larger in size than ε₂ in both, and no such range is 0.05 eV wide. Within that stretch it comes nearest at 4.56 eV, where ε is 4.1 + 5.6i across c and −1.1 + 7.4i along c."]}, "run_times": {"this_property": ["r²SCAN single point with independent-particle optics (8 atoms, 576 k-points, 90 bands, k·p interpolation between the k-points): 61 s on 4 vCPUs (AMD EPYC)."]}}